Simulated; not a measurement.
{"series": "The ions of Rh(OAc)2X, in the gas", "what_changes": "the ligand X", "about": "These values are gathered from the members' own records, and the series may have further members that aren't given here. A pair of members is compared in the methods that have both. The methods disagree on it if two put it in opposite orders, each by more than any stated margin, and it's otherwise too close to tell if one is within that margin. Signs are counted likewise. A percentage is null where the mean size is within the margin. Agreement between methods doesn't show that they're right.", "quantities": [{"quantity": "the vertical ionisation energy, in eV", "methods_and_checks": ["Single points in PySCF, in a triple-zeta basis with diffuse functions (quadruple zeta for CCSD(T)), on ωB97X-D3(BJ) structures, with a shared spin–orbit shift and, unless the value is vertical, zero-point energy. A member may never have been made. The check that follows covers only the members that are marked as within it. On 24 measured vertical ionisation energies of transition metals' compounds (d⁰ and d¹⁰ halides and oxides, metallocenes and two carbonyls), ωB97M-V is off by a mean of 0.22 eV (2.3%), which passes the limit of 5% that was set beforehand, as do its trends."], "members": [{"member": "RhH(OAc)2 (X = H)", "ωB97M-V": 9.28, "PBE0-D3(BJ)": 8.98, "r²SCAN-D4": 8.66, "B2GP-PLYP-D3(BJ)": 9.12}, {"member": "Rh(NH2)(OAc)2 (X = NH2, amido)", "note": "ωB97M-V lies 0.37 eV outside the other functionals' range for this value, so the main value is unsure. In smaller compounds of transition metals where it did so, CCSD(T) usually lay towards the others.", "ωB97M-V": 8.58, "PBE0-D3(BJ)": 8.21, "r²SCAN-D4": 7.89, "B2GP-PLYP-D3(BJ)": 8.19}, {"member": "Rh(OAc)3 (X = OAc, acetato)", "note": "ωB97M-V lies 0.41 eV outside the other functionals' range for this value, so the main value is unsure. In smaller compounds of transition metals where it did so, CCSD(T) usually lay towards the others.", "ωB97M-V": 9.16, "PBE0-D3(BJ)": 8.73, "r²SCAN-D4": 8.33, "B2GP-PLYP-D3(BJ)": 8.75}], "agreement": {"margin": 0.05, "all methods": {"on_each_member's_sign": {"agree": 3, "disagree": 0}, "on_each_pair's_order": {"agree": 3, "disagree": 0}}, "PBE0-D3(BJ) against ωB97M-V": {"on_each_member's_sign": {"agree": 3, "disagree": 0}, "on_each_pair's_order": {"agree": 3, "disagree": 0}, "mean_difference": -0.367, "mean_absolute_difference_as_percent_of_the_mean_size": 4.1, "mean_absolute_difference_in_changes_between_members_as_percent_of_their_mean_size": 18.6}, "r²SCAN-D4 against ωB97M-V": {"on_each_member's_sign": {"agree": 3, "disagree": 0}, "on_each_pair's_order": {"agree": 3, "disagree": 0}, "mean_difference": -0.713, "mean_absolute_difference_as_percent_of_the_mean_size": 7.9, "mean_absolute_difference_in_changes_between_members_as_percent_of_their_mean_size": 30.0}, "B2GP-PLYP-D3(BJ) against ωB97M-V": {"on_each_member's_sign": {"agree": 3, "disagree": 0}, "on_each_pair's_order": {"agree": 3, "disagree": 0}, "mean_difference": -0.32, "mean_absolute_difference_as_percent_of_the_mean_size": 3.6, "mean_absolute_difference_in_changes_between_members_as_percent_of_their_mean_size": 35.7}}}, {"quantity": "the adiabatic ionisation energy, in eV", "methods_and_checks": ["Single points in PySCF, in a triple-zeta basis with diffuse functions (quadruple zeta for CCSD(T)), on ωB97X-D3(BJ) structures, with a shared spin–orbit shift and, unless the value is vertical, zero-point energy. A member may never have been made. Each ion has the lowest form that any start reached. Other isomers weren't searched for, and may lie lower. The check that follows covers only the members that are marked as within it. On 23 measured adiabatic ionisation energies of transition metals' compounds (small oxides, carbonyls, Cp compounds and three monofluorides), ωB97M-V is off by a mean of 0.22 eV (2.9%), which passes the limit of 5% that was set beforehand, as do its trends."], "members": [{"member": "RhH(OAc)2 (X = H)", "ωB97M-V": 8.98, "PBE0-D3(BJ)": 8.68, "r²SCAN-D4": 8.44, "B2GP-PLYP-D3(BJ)": 8.83}, {"member": "Rh(NH2)(OAc)2 (X = NH2, amido)", "ωB97M-V": 7.92, "PBE0-D3(BJ)": 7.68, "r²SCAN-D4": 7.54, "B2GP-PLYP-D3(BJ)": 8.09}, {"member": "Rh(OAc)3 (X = OAc, acetato)", "note": "ωB97M-V lies 0.34 eV outside the other functionals' range for this value, so the main value is unsure. In smaller compounds of transition metals where it did so, CCSD(T) usually lay towards the others.", "ωB97M-V": 8.96, "PBE0-D3(BJ)": 8.55, "r²SCAN-D4": 8.22, "B2GP-PLYP-D3(BJ)": 8.61}], "agreement": {"margin": 0.05, "all methods": {"on_each_member's_sign": {"agree": 3, "disagree": 0}, "on_each_pair's_order": {"agree": 2, "disagree": 0, "too_close_to_tell": 1}}, "PBE0-D3(BJ) against ωB97M-V": {"on_each_member's_sign": {"agree": 3, "disagree": 0}, "on_each_pair's_order": {"agree": 2, "disagree": 0, "too_close_to_tell": 1}, "mean_difference": -0.317, "mean_absolute_difference_as_percent_of_the_mean_size": 3.7, "mean_absolute_difference_in_changes_between_members_as_percent_of_their_mean_size": 16.0}, "r²SCAN-D4 against ωB97M-V": {"on_each_member's_sign": {"agree": 3, "disagree": 0}, "on_each_pair's_order": {"agree": 2, "disagree": 0, "too_close_to_tell": 1}, "mean_difference": -0.553, "mean_absolute_difference_as_percent_of_the_mean_size": 6.4, "mean_absolute_difference_in_changes_between_members_as_percent_of_their_mean_size": 34.0}, "B2GP-PLYP-D3(BJ) against ωB97M-V": {"on_each_member's_sign": {"agree": 3, "disagree": 0}, "on_each_pair's_order": {"agree": 2, "disagree": 0, "too_close_to_tell": 1}, "mean_difference": -0.11, "mean_absolute_difference_as_percent_of_the_mean_size": 2.6, "mean_absolute_difference_in_changes_between_members_as_percent_of_their_mean_size": 49.1}}}, {"quantity": "the adiabatic electron affinity, in eV", "methods_and_checks": ["Single points in PySCF, in a triple-zeta basis with diffuse functions (quadruple zeta for CCSD(T)), on ωB97X-D3(BJ) structures, with a shared spin–orbit shift and, unless the value is vertical, zero-point energy. A member may never have been made. Each ion has the lowest form that any start reached. Other isomers weren't searched for, and may lie lower. The check that follows covers only the members that are marked as within it. On 36 measured adiabatic electron affinities of transition metals' compounds (mostly oxides and carbonyls, with only two halides), ωB97M-V is off by a mean of 0.20 eV (9.8%), which passes the limit of 12% that was set beforehand, as do its trends."], "members": [{"member": "RhH(OAc)2 (X = H)", "ωB97M-V": 1.64, "PBE0-D3(BJ)": 1.54, "r²SCAN-D4": 1.41, "B2GP-PLYP-D3(BJ)": 1.58}, {"member": "Rh(NH2)(OAc)2 (X = NH2, amido)", "note": "Rh(NH2)(OAc)2⁻ has 1 stretched or broken Rh–O bond (4.13 Å). So this value isn't comparable with an intact ion's.", "ωB97M-V": 2.26, "PBE0-D3(BJ)": 2.11, "r²SCAN-D4": 1.9, "B2GP-PLYP-D3(BJ)": 2.08}, {"member": "Rh(OAc)3 (X = OAc, acetato)", "ωB97M-V": 2.04, "PBE0-D3(BJ)": 1.88, "r²SCAN-D4": 1.65, "B2GP-PLYP-D3(BJ)": 1.93}], "agreement": {"margin": 0.05, "all methods": {"on_each_member's_sign": {"agree": 3, "disagree": 0}, "on_each_pair's_order": {"agree": 3, "disagree": 0}}, "PBE0-D3(BJ) against ωB97M-V": {"on_each_member's_sign": {"agree": 3, "disagree": 0}, "on_each_pair's_order": {"agree": 3, "disagree": 0}, "mean_difference": -0.137, "mean_absolute_difference_as_percent_of_the_mean_size": 6.9, "mean_absolute_difference_in_changes_between_members_as_percent_of_their_mean_size": 9.7}, "r²SCAN-D4 against ωB97M-V": {"on_each_member's_sign": {"agree": 3, "disagree": 0}, "on_each_pair's_order": {"agree": 3, "disagree": 0}, "mean_difference": -0.327, "mean_absolute_difference_as_percent_of_the_mean_size": 16.5, "mean_absolute_difference_in_changes_between_members_as_percent_of_their_mean_size": 25.8}, "B2GP-PLYP-D3(BJ) against ωB97M-V": {"on_each_member's_sign": {"agree": 3, "disagree": 0}, "on_each_pair's_order": {"agree": 3, "disagree": 0}, "mean_difference": -0.117, "mean_absolute_difference_as_percent_of_the_mean_size": 5.9, "mean_absolute_difference_in_changes_between_members_as_percent_of_their_mean_size": 19.4}}}, {"quantity": "the peak of the total cross section for ionisation by electrons, in Å²", "methods_and_checks": ["The binary-encounter-Bethe (BEB) model, on PySCF's Hartree–Fock orbitals with its threshold moved to DFT's ionisation energy, or on G₀W₀'s levels from ωB97X-D3(BJ). Both have core potentials beyond Ne. On 1 measured peak cross section of a transition metal's compound, BEB on Hartree–Fock's levels is off by 0.30 Å² (2.0%), but that is too few to judge."], "members": [{"member": "RhH(OAc)2 (X = H)", "BEB on Hartree–Fock's levels": 18.4, "BEB on G₀W₀'s levels": 22.4}, {"member": "Rh(NH2)(OAc)2 (X = NH2, amido)", "BEB on Hartree–Fock's levels": 20.7, "BEB on G₀W₀'s levels": 25.3}, {"member": "Rh(OAc)3 (X = OAc, acetato)", "BEB on Hartree–Fock's levels": 24.2, "BEB on G₀W₀'s levels": 29.8}], "agreement": {"BEB on G₀W₀'s levels against BEB on Hartree–Fock's levels": {"on_each_member's_sign": {"agree": 3, "disagree": 0}, "on_each_pair's_order": {"agree": 3, "disagree": 0}, "mean_difference": 4.73, "mean_absolute_difference_as_percent_of_the_mean_size": 22.4, "mean_absolute_difference_in_changes_between_members_as_percent_of_their_mean_size": 27.6}}}, {"quantity": "the mean static electronic polarisability, in Å³", "methods_and_checks": ["ωB97M-V without its VV10 term, in PySCF, with all electrons in x2c-TZVPPall and diffuse functions. The polarisability is the electronic part alone, from the dipole in small static fields. The check that follows covers only the members that are marked as within it. On 16 measured polarisabilities (of hydrides, halides, three metallocenes and OsO4), ωB97M-V is off by a mean of 0.31 Å³ (3.6%), which passes the limit of 6% that was set beforehand, as do its trends."], "members": [{"member": "RhH(OAc)2 (X = H)", "ωB97M-V": 14.3}, {"member": "Rh(NH2)(OAc)2 (X = NH2, amido)", "ωB97M-V": 16.5}, {"member": "Rh(OAc)3 (X = OAc, acetato)", "ωB97M-V": 19.0}]}]}